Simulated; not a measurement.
{"formula": "C20H16F8I4O4", "space_group": "P-1", "property": "electric field gradients and quadrupole couplings", "method": {"name": "r²SCAN+rVV10", "program": "dft", "known_error": "In our tests on 74 crystals, 83 quadrupole couplings of various elements lay typically 10% from the measured ones, and within 25% four times in five, though small ones can be far off."}, "notes": ["The gradients are for atoms at rest. Vzz is the tensor's principal value of largest size. A coupling is the size of eQVzz/h, for the isotope's tabulated quadrupole moment Q (Stone, IAEA, INDC(NDS)-0833, 2021). A site's number counts its element's sites in the structure's order.", "Spin–orbit coupling is left out, which can move the gradients at and beside I. In our tests it moved some heavy elements' by next to nothing, and Bi's in Bi₂Se₃ by over half.", "Our tests had no ²H. Where water or a CH₃, NH₃ or NH₄ group turns, a measured coupling is an average, and can be far smaller.", "The remaining notes are on the crystal's structure and ground state.", "In a crystal of molecules, the gap in r²SCAN+rVV10 was typically 35 to 45% narrower than by G₀W₀ in our tests."], "caution": "Some of these results are doubtful; see the notes after them.", "values": {"sites": {"C1": {"Vzz_1e21_V_per_m2": 4.03, "asymmetry": 0.54}, "C2": {"Vzz_1e21_V_per_m2": -1.58, "asymmetry": 0.71}, "C3": {"Vzz_1e21_V_per_m2": 3.75, "asymmetry": 0.6}, "C4": {"Vzz_1e21_V_per_m2": 4.0, "asymmetry": 0.17}, "C5": {"Vzz_1e21_V_per_m2": 4.08, "asymmetry": 0.09}, "C6": {"Vzz_1e21_V_per_m2": 3.93, "asymmetry": 0.1}, "C7": {"Vzz_1e21_V_per_m2": 3.79, "asymmetry": 0.59}, "C8": {"Vzz_1e21_V_per_m2": 3.97, "asymmetry": 0.54}, "C9": {"Vzz_1e21_V_per_m2": 3.89, "asymmetry": 0.17}, "C10": {"Vzz_1e21_V_per_m2": -1.6, "asymmetry": 0.78}, "H1": {"Vzz_1e21_V_per_m2": 2.64, "asymmetry": 0.08, "isotope": "2H", "quadrupole_coupling_size_MHz": 0.182, "highest_NQR_line_MHz": 0.14}, "H2": {"Vzz_1e21_V_per_m2": 2.68, "asymmetry": 0.08, "isotope": "2H", "quadrupole_coupling_size_MHz": 0.185, "highest_NQR_line_MHz": 0.142}, "H3": {"Vzz_1e21_V_per_m2": 2.6, "asymmetry": 0.08, "isotope": "2H", "quadrupole_coupling_size_MHz": 0.179, "highest_NQR_line_MHz": 0.138}, "H4": {"Vzz_1e21_V_per_m2": 2.6, "asymmetry": 0.08, "isotope": "2H", "quadrupole_coupling_size_MHz": 0.179, "highest_NQR_line_MHz": 0.138}, "H5": {"Vzz_1e21_V_per_m2": 2.61, "asymmetry": 0.1, "isotope": "2H", "quadrupole_coupling_size_MHz": 0.18, "highest_NQR_line_MHz": 0.139}, "H6": {"Vzz_1e21_V_per_m2": 2.61, "asymmetry": 0.07, "isotope": "2H", "quadrupole_coupling_size_MHz": 0.18, "highest_NQR_line_MHz": 0.138}, "H7": {"Vzz_1e21_V_per_m2": 2.65, "asymmetry": 0.09, "isotope": "2H", "quadrupole_coupling_size_MHz": 0.183, "highest_NQR_line_MHz": 0.141}, "H8": {"Vzz_1e21_V_per_m2": 2.7, "asymmetry": 0.07, "isotope": "2H", "quadrupole_coupling_size_MHz": 0.186, "highest_NQR_line_MHz": 0.143}, "O1": {"Vzz_1e21_V_per_m2": -18.3, "asymmetry": 0.95, "isotope": "17O", "quadrupole_coupling_size_MHz": 11.4, "highest_NQR_line_MHz": 3.03}, "O2": {"Vzz_1e21_V_per_m2": -19.3, "asymmetry": 0.85, "isotope": "17O", "quadrupole_coupling_size_MHz": 11.9, "highest_NQR_line_MHz": 3.23}, "I1": {"Vzz_1e21_V_per_m2": 129, "asymmetry": 0.11, "Vzz_axis": "towards a neighbouring C", "isotope": "127I", "quadrupole_coupling_size_MHz": 2146, "highest_NQR_line_MHz": 642}, "I2": {"Vzz_1e21_V_per_m2": 128, "asymmetry": 0.09, "Vzz_axis": "towards a neighbouring C", "isotope": "127I", "quadrupole_coupling_size_MHz": 2125, "highest_NQR_line_MHz": 637}, "F1": {"Vzz_1e21_V_per_m2": 28.4, "asymmetry": 0.15}, "F2": {"Vzz_1e21_V_per_m2": 28.6, "asymmetry": 0.16}, "F3": {"Vzz_1e21_V_per_m2": 28.6, "asymmetry": 0.16}, "F4": {"Vzz_1e21_V_per_m2": 28.5, "asymmetry": 0.15}}}, "structure": {"cell": {"a": 7.275, "b": 8.366, "c": 12.063, "alpha": 94.16, "beta": 104.38, "gamma": 112.35}, "sites": [["C", "2i", 0.029, 0.0947, 0.1051], ["C", "2i", 0.068, 0.0874, 0.9122], ["C", "2i", 0.097, 0.1814, 0.0195], ["C", "2i", 0.1305, 0.3287, 0.4911], ["C", "2i", 0.2173, 0.4539, 0.4148], ["C", "2i", 0.3513, 0.1771, 0.5389], ["C", "2i", 0.3748, 0.8225, 0.9674], ["C", "2i", 0.4099, 0.9111, 0.0775], ["C", "2i", 0.4151, 0.7575, 0.4196], ["C", "2i", 0.4651, 0.91, 0.8882], ["H", "2i", 0.0207, 0.2007, 0.4368], ["H", "2i", 0.0457, 0.3781, 0.5374], ["H", "2i", 0.0896, 0.4471, 0.3407], ["H", "2i", 0.2803, 0.0586, 0.574], ["H", "2i", 0.2965, 0.1424, 0.4436], ["H", "2i", 0.3269, 0.4196, 0.3812], ["H", "2i", 0.3559, 0.7044, 0.3261], ["H", "2i", 0.3714, 0.8672, 0.4343], ["O", "2i", 0.2915, 0.31, 0.5775], ["O", "2i", 0.3206, 0.6276, 0.4821], ["I", "2i", 0.165, 0.2113, 0.7802], ["I", "2i", 0.4114, 0.7765, 0.723], ["F", "2i", 0.0563, 0.1921, 0.2056], ["F", "2i", 0.1895, 0.3563, 0.0424], ["F", "2i", 0.2499, 0.6517, 0.9386], ["F", "2i", 0.3188, 0.8198, 0.1498]], "relaxed_in": "r²SCAN+rVV10", "starting_structure": "a measured one from the Crystallography Open Database"}, "ground_state": {"method": "r²SCAN+rVV10", "program": "dft", "energy_above_hull_meV_per_atom": 377, "magnetic_order": "none"}, "notes_on_the_results": {"notes": ["By Löwdin's projections, I1's p orbital along the axis of Vzz holds 0.99 electrons, and the two across it 1.94 each on average; I2's p orbital along the axis of Vzz holds 0.99 electrons, and the two across it 1.94 each on average. These counts move charge from anions to cations, so they compare only between sites with like neighbours, and to about 0.03 electron. In our tests such counts followed large changes of a gradient, but not always those of about 10%.", "Where the asymmetry is near 1, Vzz's sign and axis say little.", "The remaining notes are on the crystal's structure and ground state.", "Its volume ends 7% smaller than in the measured structure from which it began. The calculation leaves out thermal and zero-point expansion."]}, "run_times": {"this_property": ["r²SCAN+rVV10 single point with electric field gradients (52 atoms, 75 k-points): 41 s on 16 vCPUs (Intel Xeon).", "r²SCAN+rVV10 single point (52 atoms, 75 k-points): 38 s on 16 vCPUs (AMD EPYC).", "Together these used 21 vCPU-minutes."]}}